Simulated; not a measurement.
{"formula": "ZrCl3", "space_group": "P6_3/mcm", "property": "Bader charges", "method": {"name": "r²SCAN+rVV10, with Bader's analysis of the density", "program": "our DFT code", "known_error": "In our tests on over 100 crystals, our DFT code's and VASP's mean charges of an element differed by 0.01 e in the median, and by about 0.3 e at most, in perchlorates, where our DFT code's match a calculation with all the electrons."}, "notes": ["A Bader charge is not an oxidation state: in a salt it's usually smaller, and in an alloy it also counts how the atoms share the space.", "Our own script averages the atoms' charges, and gives any maximum of the density on a bond between two like atoms of a non-metal or metalloid to those atoms.", "Electrons between the atoms, as in an electride, count as an atom's unless the density has a maximum there.", "The remaining notes are on the crystal's structure and ground state.", "Without a U, r²SCAN+rVV10 can turn an insulating oxide or halide with moments into a metal.", "r²SCAN+rVV10 can give a metal moments that are too large, or that the real one lacks, and can choose the wrong order."], "structure": {"cell": {"a": 6.343, "c": 6.018}, "sites": [["Zr", "2b", 0, 0, 0], ["Cl", "6g", 0.3236, 0, 0.25]], "relaxed_in": "r²SCAN+rVV10", "starting_structure": "a calculated one from the Materials Project"}, "values": {"mean_charges_e": {"Zr": 2.0, "Cl": -0.67}, "mean_basin_volumes_Å3": {"Zr": 13.0, "Cl": 30.4}}, "ground_state": {"method": "r²SCAN+rVV10", "program": "our DFT code", "energy_above_hull_meV_per_atom": 9, "magnetic_order": "ferromagnetic", "kind_of_order_is_decided_in_this_method": false}, "notes_on_the_results": {"notes": ["The remaining notes are on the crystal's structure and ground state.", "Another structure of this formula, one from the Materials Project in space group P-1, lies 5 meV per atom below the crystal."]}, "run_times": {"this_property": ["Our DFT code, r²SCAN+rVV10 single point with Bader charges (8 atoms, 8×8×8 k-mesh, spin-polarised): 20 s on 16 vCPUs (AMD EPYC)."]}}